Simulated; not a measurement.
{"formula": "ZnGeP2", "space_group": "I-42d", "property": "barrier to an ion's migration", "of": {"ion": "Zn", "charge": 2, "mechanism": "vacancy", "path": "the easiest"}, "method": {"name": "HSE06 in a supercell, on paths from nudged elastic bands in the learned potential PET-MAD", "program": "The DFT code, with UPET 0.3.1 and ASE 3.30 for the paths", "known_error": "In our tests on 21 barriers of charged defects in insulators, nearly all of them vacancies, HSE06 missed the measured one by 0.16 eV on average and was too low in 17, where r²SCAN missed by 0.13 eV."}, "notes": ["The barrier is the least energy, above the lowest form of one isolated vacancy, at which the hops that were found join into an endless path. The energy to make the vacancy, its binding to other defects, and zero-point motion are left out.", "The supercell has 64 atoms and repeats every 10.9 Å, with the crystal's lattice held. The vacancy is made by removing Zn²⁺, against a uniform background charge, so no polaron goes with it. The lattice is r²SCAN's, and HSE06's own could give another barrier. The potential has no notion of charge, so its own energies may be those of another charge.", "The potential's own values and the size corrections come from structures that the learned potential PET-MAD relaxed and DFT didn't. The potential was trained on r²SCAN, and has no notion of charge.", "Each energy has its own size correction, for the strain between the defect and its periodic copies, which the potential finds in a cell of 320 atoms. By a sum over point charges, the charge's interaction with its copies makes the barrier too high by about 0.6 eV divided by the static permittivity, which wasn't calculated.", "HSE06 samples the supercell's whole zone with one special k-point.", "Fixed settings of the search for hops, unless a run says otherwise: BFGS relaxes the defect's forms to 0.015 eV/Å or for 150 steps, whichever comes first. A band starts with 5 to 9 images between its ends, and has springs of 1 eV/Å² and the improved tangent. FIRE moves it to 0.3 eV/Å or for 25 steps, and then, with its top image climbing and looser limits for the others, to 0.04 eV/Å or for 80 steps. A band that passes a resting place is split there. A top image that hasn't settled is then moved on its own, by BFGS. A hop is given up if its ends relax to other places, if over 0.12 eV/Å is left on its top image, or if an atom jumps over 2.2 Å between images. In a larger cell BFGS relaxes each form and saddle to 0.01 eV/Å or for 110 steps, with a saddle kept from moving along its band. Any band still running 120 minutes into the search is stopped, and so is any relaxation at 180 minutes.", "Fixed settings of DFT's correction of a hop: it takes up to 10 quasi-Newton steps, which start from the potential's force constants and move no atom over 0.2 Å. They end once the next is predicted to change the energy by under 0.02 eV, or 0.06 after the last that is allowed, and that change is added. A saddle whose first forces reach 0.15 eV/Å (rms) is also tested by a step off it, if any step is left. HSE06 takes its own such steps after the semilocal functional's, from that one's geometry and force constants wherever it has settled the cell.", "The remaining notes are on the crystal's structure and ground state.", "The gap in r²SCAN is typically 20 to 30% too narrow, by our tests."], "caution": "Some of these results are doubtful; see the notes after them.", "values": {"barrier_eV": 1.46, "path_crosses_the_crystal": "in all three directions", "hops_calculated_in_DFT": [{"between": "two Zn sites", "length_Å": 3.82, "direction": "along ⟨201⟩", "saddle_above_the_lowest_form_eV": 1.46}], "neighbours_of_the_moving_ion": {"at_the_limiting_saddle": "3 P at 2.25 to 2.50 Å, 2 more P at 2.78 to 3.00 Å and 2 Ge at 3.05 to 3.13 Å", "nearest_other_atom_there": "P at 3.61 Å", "nearest_P_there_had_they_not_moved": "1.94 to 2.62 Å", "nearest_P_when_it_is_on_its_lattice_site": "4 at 2.36 Å"}, "size_correction_in_the_barrier_eV": -0.02, "by_the_learned_potential_alone": {"barrier_eV": 1.48, "energies_along_the_limiting_hop_without_size_correction_eV": [0.0, 0.34, 1.17, 1.5, 1.44, 1.2, 0.76, 0.24, 0.0], "limiting_hop_bows_by_Å": 0.6}}, "structure": {"cell": {"a": 5.447, "c": 10.73}, "sites": [["Zn", "4a", 0, 0, 0], ["Ge", "4b", 0, 0, 0.5], ["P", "8d", 0.2542, 0.25, 0.125]], "relaxed_in": "r²SCAN", "starting_structure": "a measured one from the Crystallography Open Database"}, "ground_state": {"method": "r²SCAN", "program": "dft", "energy_above_hull_meV_per_atom": 0, "magnetic_order": "none"}, "notes_on_the_results": {"notes": ["For comparison, r²SCAN by the DFT code puts the limiting saddle 1.52 eV above the same form of the vacancy, with the same correction for the cell's size, where HSE06 has 1.46. The semilocal functional's forces were already small for the vacancy, which it left as the potential had relaxed it.", "On the vacancy as the potential had relaxed it, HSE06 found forces of 0.16 eV/Å (rms), and took 1 step, which moved atoms by up to 0.06 Å. On the saddle as r²SCAN had relaxed it, HSE06 found forces of 0.13 eV/Å (rms), and took 1 step, which moved atoms by up to 0.08 Å.", "In the supercell the potential has 1.50 eV for the saddle that limits its own easiest path, and on the same structures, with no atom moved, a second potential, PET-OMat, has 1.35 eV.", "The search follows a limited number of forms and hops, and can miss a lower path. Of 2 candidate hops, 1 was followed to a saddle.", "The remaining notes are on the crystal's structure and ground state.", "Learned potentials relaxed some other structures of this formula and put them higher, and DFT didn't calculate them, so one may still be lower."]}, "run_times": {"this_property": ["HSE06 single point, 5 runs: from 10 s (8 atoms, 32 k-points) to 1.8 min (63 atoms, 1 k-point, charged cell) on 16 vCPUs (AMD EPYC), summing to 6.6 min.", "r²SCAN single point, 4 runs: from 2 s (8 atoms, 32 k-points) to 26 s (63 atoms, 1 k-point, charged cell) on 4 vCPUs (AMD EPYC), summing to 77 s.", "The learned potential PET-MAD, relaxations and nudged elastic bands for a vacancy's hops (63 atoms, at least 1 path, minima and saddles relaxed again with 319 atoms): 1.9 min on 16 vCPUs (AMD EPYC).", "The learned potential PET-MAD, finite-difference Hessian to precondition DFT's steps, 2 runs (63 atoms): 40 to 41 s each on 4 vCPUs (Intel Xeon).", "Together these used 2.4 vCPU-hours."]}}